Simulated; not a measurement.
{"formula": "La6Ir4Ag", "space_group": "Cmcm", "property": "orbital make-up of the electronic states", "method": {"name": "r²SCAN, with Löwdin's projections of the states", "program": "our DFT code", "known_error": "In our tests on 61 crystals, our DFT code and VASP agreed within 0.05 eV on a centre and 1 point on a share nine times in ten, but another choice of orbitals often changes a share by 10 to 60% of itself, and typically moves a centre by 0.1 eV, or by 0.3 for an early metal's d and 0.7 for a metal's p."}, "notes": ["Our DFT code projects the states on free atoms' orbitals, made orthogonal by Löwdin's method, and our own script averages over energy, so counts and shares are approximate.", "A shell's centre is the mean energy of the middle 80% of its filled states, over all its element's atoms, and its marks are the means around their 10% and 90% points. Its count includes its share of the bonds, so a formally empty shell has one too.", "Energies are from the Fermi level, and states are counted down to −12 eV, or −17 for La 5d. A shell may have gaps between its marks, so its centre is a mean and needn't be a level. Weight in a distant band can pull a mark far out, and the centre too.", "Densities of states are of both spins, and are converged to about 5%, except beside narrow peaks and in dips. Those at the Fermi level are averaged over about 0.1 eV, so beside a steep edge they take in its tail.", "The rest of the states lies in shells that aren't named, such as most elements' outer s, or in no orbital, as between the atoms. Most metals' empty p shells aren't projected on, so their neighbours' counts and shares take in part of that weight.", "The d shell of La is wide enough to take in part of the neighbours' states, so its weight in the filled states and at the Fermi level can be too high.", "The f shell of La is empty in the free atom, so its count is mixed in from other states, and its weight in the filled states and at the Fermi level depends much on the projection.", "These states are calculated without spin–orbit coupling, which would split Ir 5d."], "structure": {"cell": {"a": 4.229, "b": 13.946, "c": 21.217}, "sites": [["La", "4a", 0, 0, 0], ["La", "4c", 0, 0.171, 0.25], ["La", "8f", 0, 0.2674, 0.5824], ["La", "8f", 0, 0.4648, 0.1539], ["Ir", "8f", 0, 0.0997, 0.1308], ["Ir", "8f", 0, 0.3641, 0.044], ["Ag", "4c", 0, 0.847, 0.25]], "relaxed_in": "r²SCAN", "starting_structure": "a calculated one from the Alexandria database"}, "values": {"filled_shells": {"La 5d": {"electrons_per_atom": 2.1, "centre_eV": -2.4, "lower_mark_eV": -3.6, "upper_mark_eV": -0.4}, "La 4f": {"electrons_per_atom": 0.2, "centre_eV": -2.05, "lower_mark_eV": -3.0, "upper_mark_eV": -0.7}, "Ir 5d": {"electrons_per_atom": 8.1, "centre_eV": -2.37, "lower_mark_eV": -3.2, "upper_mark_eV": -1.7}, "Ag 4d": {"electrons_per_atom": 9.8, "centre_eV": -5.08, "lower_mark_eV": -5.2, "upper_mark_eV": -5.0}}, "states_at_the_fermi_level_per_eV_per_atom": 0.54, "mean_states_per_eV_per_atom_in_ranges_from_the_fermi_level": {"−1.5 to 0 eV": 0.34, "−0.3 to 0 eV": 0.55, "0 to 0.3 eV": 0.5, "0 to 1.5 eV": 0.89}, "shares_at_the_fermi_level_percent": {"La 5d": 57, "Ir 5d": 9, "La 4f": 5, "the rest": 28}, "states_at_the_fermi_level_per_eV_per_atom_of_its_element": {"La 5d": 0.56, "La 4f": 0.053, "Ir 5d": 0.14, "Ag 4d": 0.025}}, "ground_state": {"method": "r²SCAN", "program": "our DFT code", "energy_above_hull_meV_per_atom": 45, "magnetic_order": "none"}, "notes_on_the_results": {"notes": ["Within 1.5 eV of the Fermi level the density of states, per eV and atom and averaged over about 0.1 eV, is highest (1.44) at +1.35 eV. Within 1.5 eV of the Fermi level it is lowest (0.058) at −1.25 eV."]}, "run_times": {"this_property": ["Our DFT code, r²SCAN single point with density of states (22 atoms, 243 k-points, 1,024-point k-mesh for the density of states): 8.8 min on 16 vCPUs (Intel Xeon)."]}}